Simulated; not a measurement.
{"formula": "BaInNpBr6", "space_group": "P-31c", "property": "relaxed structure and formation energy", "method": {"name": "r²SCAN+U (U = 1 eV on Np)", "program": "dft", "known_error": "On 18 oxides and halides of Np and Pu in our tests, each left out of the fit of its elements' energies, it missed measured formation enthalpies by 0.04 eV per atom on average, but, partly against estimated enthalpies, it put some halides 0.05 to 0.27 too low."}, "notes": ["A learned potential took the relaxation's first steps, and DFT finished it. No distortion of lower symmetry was looked for, except any that an order of spins or orbitals brings, so the crystal may be unstable against one.", "The values with spin–orbit coupling rest on a further run, with no atom moved and the spins started along c. All the others leave it out.", "The hull is built from a list of measured and predicted phases of these elements, in the same method. Most of those were relaxed by a learned potential and then loosely by DFT, which in a few left the potential's cell as it was.", "The energies of the metals with a U, and of O₂, F₂ and Cl₂, each have a shift that is fitted to measured formation enthalpies.", "In our tests on halides, partly against estimated enthalpies, the method favoured trivalent Np too much, by up to 0.25 eV per atom, which bears on the energy above the hull.", "The formation energy is relative to bcc Ba, tetragonal In, Np's fitted energy and solid Br₂.", "Our list of phases has no other structure of this formula, so none was compared.", "The moments on neptunium are the spins alone, without the orbital moment, which opposes the spin and is usually as large or larger. The real moments on neptunium, and their order, may be quite different, or they may vanish.", "Neptunium has no stable isotope, so this crystal is radioactive.", "The formation energy isn't corrected for spin–orbit coupling.", "In our tests on NpO₂ and PuO₂, the gap in r²SCAN+U was 0.9 to 1.4 eV too narrow (against the measured gaps in McCleskey et al., J. Appl. Phys. 113, 013515, 2013).", "r²SCAN+U can choose the wrong magnetic order, or give one to a crystal that really has none."], "caution": "Some of these results are doubtful; see the notes after them.", "structure": {"cell": {"a": 8.086, "c": 13.142}, "sites": [["Ba", "2c", "1/3", "2/3", 0.25], ["In", "2b", 0, 0, 0], ["Np", "2d", "2/3", "1/3", 0.25], ["Br", "12i", 0.0292, 0.3695, 0.6274]], "relaxed_in": "r²SCAN+U (U = 1 eV on Np)", "before_relaxation": {"source": "a calculated one from the Alexandria database", "space_group": "P-31c", "cell": {"a": 8.055, "c": 13.606}, "sites": [["Ba", "2c", "1/3", "2/3", 0.25], ["In", "2b", 0, 0, 0], ["Np", "2d", "2/3", "1/3", 0.25], ["Br", "12i", 0.033, 0.3725, 0.6296]]}}, "values": {"formation_energy_eV_per_atom": -1.831, "energy_above_hull_meV_per_atom": 71, "band_gap_eV": 2.77, "gap_is_direct": true, "least_direct_gap_eV": 2.77, "density_g_per_cm3": 4.32, "volume_Å3_per_atom": 41.35, "magnetic_order": "ferromagnetic", "kind_of_order_is_decided_in_this_method": false, "net_moment_μB_per_formula_unit": 4.0, "band_gap_with_spin_orbit_eV": 2.69, "dimensions_of_bonding": 3, "is_polar": false, "nearest_neighbours_Å": {"Np–Br": 2.92, "Ba–Br": 3.23, "In–Br": 3.33}, "neighbours": {"Ba": "6 Br at 3.23 Å [BaBr₆ octahedron, angles 76 to 97°]", "In": "6 Br at 3.33 Å [InBr₆ octahedron, angles 83 to 97°]", "Np": "6 Br at 2.92 Å [NpBr₆ octahedron, angles 86 to 92°]", "Br": "1 Np at 2.92 Å, 1 Ba at 3.23 Å and 1 In at 3.33 Å"}, "lowest_mixture_of_other_formulas": [{"formula": "In2NpBr5", "space_group": "Pnma", "share_of_atoms": 0.444, "formation_energy_eV_per_atom": -1.382, "structure_is_from": "Alexandria"}, {"formula": "BaBr2", "space_group": "Pnma", "share_of_atoms": 0.333, "formation_energy_eV_per_atom": -2.547, "structure_is_from": "the Materials Project"}, {"formula": "NpBr3", "space_group": "P6_3/m", "share_of_atoms": 0.222, "formation_energy_eV_per_atom": -1.975, "structure_is_from": "the Materials Project"}], "energy_above_that_mixture_meV_per_atom": 71}, "notes_on_the_results": {"notes": ["Through its 6 Br, Ba shares edges with 3 Np, and corners with 6 In. Through its 6 Br, In shares corners with 6 Ba and 6 Np. Through its 6 Br, Np shares edges with 3 Ba, and corners with 6 In.", "The magnetic order is undecided, since the lowest states are too close to rank with confidence. The spins lie 8.1 Å or more apart and hardly couple, so they would be paramagnetic at all but the lowest temperatures.", "The gap depends on the order: in r²SCAN+U and on the same k-points, another state, with opposed spins and no net moment, has a gap that is 0.08 eV wider.", "Occupations of the f shells' natural orbitals, out of 1 for each spin, with U = 1 eV on Np: Np, majority 1.00 × 4, 0.04, 0.02 × 2 and minority 0.04, 0.03 × 2, 0.01 × 3, 0.00. These 5f orbitals are found without spin–orbit coupling, which would mix them, so the real states are combinations of them.", "The electrons with a U may settle in several states, and this is the lowest that a search found in this cell.", "The band gap is direct, at a point near k = (0.33, 0, 0). Both edges of the gap belong to the majority spin. The conduction bands are as low at M, to within 0.01 eV. Here k is in the reciprocal axes of the conventional cell."]}, "run_times": {"relaxation_and_ground_state": ["The learned potential PET-OMat, first guess at the structure, which DFT may not use (18 atoms): 10 s on 4 vCPUs (AMD EPYC).", "r²SCAN+U single point, 7 runs (18 atoms, spin-polarised): from 29 s (12 k-points, light settings) to 2.1 min (18 k-points) on 4 vCPUs (Intel Xeon), summing to 8.8 min.", "r²SCAN+U single point, 3 runs (36 atoms, spin-polarised, light settings): from 32 s (6 k-points) to 98 s (16 k-points) on 16 vCPUs (Intel Xeon), summing to 2.8 min.", "r²SCAN+U search for the lowest filling of the orbitals, 2 runs (18 atoms, spin-polarised, light settings): 24 s (3 k-points) and 56 s (2×2×2 k-mesh) on 4 vCPUs (Intel Xeon).", "r²SCAN+U relaxation, 3 runs (18 atoms, spin-polarised): from 90 s (75 k-points, 2 steps) to 2.8 min (18 k-points, 10 steps) on 16 vCPUs (Intel Xeon), summing to 6.0 min.", "r²SCAN+U single point with band energies, 3 runs (18 atoms, spin-polarised): from 30 s (12 k-points, bands at 12 k-points) to 67 s (75 k-points, bands at 34 k-points) on 16 vCPUs (Intel Xeon), summing to 2.5 min.", "r²SCAN+U+SOC single point with band energies (18 atoms, 12 k-points, bands at 12 k-points): 3.1 min on 16 vCPUs (Intel Xeon).", "Together these used 4.5 vCPU-hours."]}}